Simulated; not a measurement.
{"formula": "CaCoP", "space_group": "P4/nmm", "property": "one free layer's structure and bands, and the energy to peel it off the crystal", "method": {"name": "r²SCAN+rVV10", "program": "dft", "known_error": "In our tests its exfoliation energies lay within the wide scatter of measurements for three crystals and 35% under the one measurement for a fourth, and of gapless layers only graphene has been compared, whose work function it put 0.3 eV too low."}, "notes": ["Energies are for each Å² that the layer has in the crystal.", "The layer's values leave out spin–orbit coupling.", "The layer was relaxed with about 14 Å of vacuum between its images, keeping its symmetry, and wasn't tested for distortions or unstable vibrations. Its cell is converged to about 0.3% by its stress, with any steps made between relaxations in fixed cells.", "The space group and the ground state are the bulk crystal's, as are the sizes of the errors in the later notes, though their warnings about the method hold for the layer too.", "The remaining notes are on the crystal's structure and ground state.", "r²SCAN puts the magnetic metals Cr, Fe and Co too low in energy beside many of their compounds, so one that has been made can seem unstable, most of all where that element is among its competing phases.", "r²SCAN+rVV10 can give a metal moments that are too large, or that the real one lacks, and can choose the wrong order."], "caution": "Some of these results are doubtful; see the notes after them.", "values": {"exfoliation_energy_meV_per_Å2": 56.6, "exfoliation_energy_meV_per_atom": 133, "layer_band_gap_eV": 0.0, "layer_states_at_fermi_level_per_eV_per_atom": 0.25, "layer_band_overlap_eV": 0.09, "layer_work_function_eV": 3.07, "layer_magnetic_order": "none", "layer_thickness_between_outermost_nuclei_Å": 4.93, "layer_strain_when_freed_percent": -2.6, "layer_spacing_in_the_crystal_Å": 7.96, "shortest_contact_between_layers_Å": 4.11}, "structure": {"free_layer": {"layer_group_in_its_standard_setting": "p4/nmm", "cell": {"a": 3.659, "b": 3.659, "gamma": 90.0}, "columns": ["element", "x", "y", "height_Å"], "atoms": [["Ca", 0.5, 0.5, -2.463], ["Ca", 0.0, 0.0, 2.463], ["Co", 0.0, 0.5, 0.0], ["Co", 0.5, 0.0, 0.0], ["P", 0.0, 0.0, -1.262], ["P", 0.5, 0.5, 1.262]], "relaxed_in": "r²SCAN+rVV10"}, "bulk_crystal": {"origin_choice": 2, "cell": {"a": 3.755, "c": 7.96}, "sites": [["Ca", "2c", 0.25, 0.25, 0.3029], ["Co", "2a", 0.75, 0.25, 0], ["P", "2c", 0.25, 0.25, 0.8533]], "relaxed_in": "r²SCAN+rVV10", "starting_structure": "a calculated one from the Alexandria database"}}, "ground_state": {"method": "r²SCAN+rVV10", "program": "dft", "energy_above_hull_meV_per_atom": 97, "magnetic_order": "ferromagnetic", "kind_of_order_is_decided_in_this_method": false}, "notes_on_the_results": {"notes": ["Those differ slightly, which adds to the error of any difference between the runs, and can by itself fail a check.", "The layer's bands overlap only slightly, and the method makes gaps too narrow, so the real layer may have one.", "The crystal's moments died in the free layer, and its values are without them. A run can lose moments even where they would lower its energy, so the layer may still be magnetic.", "The shortest contact between the crystal's layers is Ca–Ca, which may be partly a chemical bond, unlike those in the van der Waals crystals of our tests.", "The remaining notes are on the crystal's structure and ground state.", "The magnetic order is undecided, since the lowest states are too close to rank with confidence."]}, "run_times": {"this_property": ["r²SCAN+rVV10 single point, 2 runs (6 atoms, 2,025 k-points, spin-polarised): 11 to 22 s each on 16 vCPUs (AMD EPYC).", "r²SCAN+rVV10 single point, 2 runs (6 atoms, 225 k-points, cell with vacuum): 18 s and 67 s (spin-polarised) on 4 vCPUs (AMD EPYC).", "r²SCAN+rVV10 relaxation in a fixed cell, 9 runs (6 atoms, 225 k-points, cell with vacuum): from 23 s (4 steps) to 77 s (spin-polarised, 5 steps) on 16 vCPUs (AMD EPYC), summing to 9.6 min.", "r²SCAN+rVV10 single point with band energies, 2 runs (6 atoms, 225 k-points, cell with vacuum): 11 s (bands at 124 k-points) and 19 s (bands at 305 k-points) on 16 vCPUs (AMD EPYC).", "r²SCAN+rVV10 single point with band energies (6 atoms, 225 k-points, bands at 13 k-points, cell with vacuum): 26 s on 4 vCPUs (Intel Xeon).", "Together these used 3.0 vCPU-hours."]}}